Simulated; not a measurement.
{"formula": "ScVO3", "space_group": "R-3", "property": "phonon spectrum", "method": {"name": "harmonic phonons by finite displacements in r²SCAN+U", "program": "The DFT code for the forces and phonopy 4.13 for the interpolation, with our own scripts for the force constants and sums", "known_error": "In our tests of r²SCAN on magnetic insulators, mostly with a U, the highest optical frequency at Γ, without any longitudinal shift, was typically 1% from the measured one and at worst 35% (17 crystals), and the entropy, which lacks the spins' part, up to 22% too low (4)."}, "notes": ["The force constants are from frozen waves at 4 distinct wavevectors, on a superlattice that is at least 10 Å across.", "The LO–TO splitting is from Born charges and ε∞ found by perturbation theory with PBEsol+U, on the crystal as relaxed in PBEsol+U, with a U of 2.4 eV on V, so the longitudinal modes and the highest frequency are less sure than the rest.", "The optical frequencies at Γ are without the shift of the longitudinal modes.", "The sums over the modes are given whether or not the crystal survives to each temperature, and leave out anharmonicity, thermal expansion and the spins' part.", "An instability between the calculated wavevectors could be missed, as could a weak one to a uniform strain.", "The Debye temperature is that of a Debye spectrum with the same mean frequency, and can lie far from the usual one, which rests on the sound waves.", "The dispersion's lines are in the reciprocal axes of the conventional cell, and run from Γ up to the wave that doubles the primitive cell. A point with * is interpolated, which is least sure for the lowest branches, and can make a real mode imaginary. At ζ = 0 the longitudinal modes have their shift for that direction.", "Wavevectors q are in the reciprocal axes of the conventional cell.", "The remaining notes are on the crystal's structure and ground state.", "In our tests on oxides, the gap in r²SCAN with a U missed measured ones by 0.5 eV on average, and was about as often too wide as too narrow.", "r²SCAN+U can choose the wrong magnetic order, or give one to a crystal that really has none."], "caution": "The crystal's structure or ground state is in some doubt; see the notes after the results.", "structure": {"cell": {"a": 5.197, "c": 14.026}, "sites": [["Sc", "6c", 0, 0, 0.1405], ["V", "6c", 0, 0, 0.3491], ["O", "18f", 0.0092, 0.3042, 0.2522]], "relaxed_in": "r²SCAN+U (U = 1 eV on V)", "starting_structure": "a calculated one from the Alexandria database"}, "values": {"has_imaginary_modes": false, "highest_frequency_cm-1": 702, "optical_frequencies_at_gamma_cm-1": [216, 263, 263, 265, 265, 287, 287, 288, 297, 319, 319, 338, 338, 386, 411, 413, 413, 422, 422, 460, 472, 472, 485, 556, 556, 590, 671], "highest_longitudinal_frequency_at_gamma_cm-1": 679, "frequencies_at_zone_boundary_cm-1": {"q = (1/2, 0, 1/2)": [135, 142, 147, 163, 205, 218, 266, 272, 274, 294, 302, 315, 327, 328, 336, 345, 350, 375, 405, 410, 422, 441, 466, 476, 509, 524, 602, 620, 665, 668], "q = (0, 1/2, 1)": [137, 158, 174, 178, 206, 233, 236, 242, 261, 282, 289, 300, 329, 337, 342, 343, 362, 388, 402, 422, 448, 448, 483, 490, 505, 515, 583, 624, 636, 667], "q = (0, 0, 3/2)": [156, 156, 157, 157, 176, 215, 271, 282, 282, 309, 310, 310, 341, 341, 342, 342, 377, 377, 381, 387, 437, 437, 477, 477, 547, 547, 547, 556, 676, 702]}, "dispersion_cm-1": {"(ζ, 0, 0)": {"ζ = 0": [0, 0, 0, 216, 263, 263, 265, 281, 287, 287, 288, 297, 319, 338, 338, 343, 386, 411, 413, 413, 422, 460, 461, 472, 485, 556, 556, 590, 664, 671], "ζ = 3/4*": [118, 137, 170, 186, 202, 219, 249, 267, 274, 298, 315, 316, 322, 333, 337, 345, 367, 378, 392, 425, 440, 449, 460, 485, 513, 525, 577, 588, 669, 681], "ζ = 3/2": [137, 158, 174, 178, 206, 233, 236, 242, 261, 282, 289, 300, 329, 337, 342, 343, 362, 388, 402, 422, 448, 448, 483, 490, 505, 515, 583, 624, 636, 667]}, "(ζ, ζ, 0)": {"ζ = 0": [0, 0, 0, 216, 263, 263, 265, 281, 287, 287, 288, 297, 319, 338, 338, 343, 386, 411, 413, 413, 422, 460, 461, 472, 485, 556, 556, 590, 664, 671], "ζ = 1/3*": [131, 156, 159, 172, 195, 213, 248, 259, 269, 290, 308, 312, 317, 326, 347, 354, 363, 388, 401, 413, 423, 440, 463, 480, 506, 518, 616, 620, 655, 658], "ζ = 1/2": [137, 158, 174, 178, 206, 233, 236, 242, 261, 282, 289, 300, 329, 337, 342, 343, 362, 388, 402, 422, 448, 448, 483, 490, 505, 515, 583, 624, 636, 667]}, "(0, 0, ζ)": {"ζ = 0": [0, 0, 0, 216, 263, 263, 265, 265, 287, 287, 288, 319, 319, 338, 338, 372, 386, 413, 413, 416, 422, 422, 472, 472, 485, 556, 556, 583, 671, 679], "ζ = 3/4*": [88, 88, 138, 207, 212, 212, 273, 283, 283, 297, 297, 320, 320, 339, 357, 357, 376, 388, 388, 413, 433, 433, 475, 475, 512, 551, 551, 574, 673, 692], "ζ = 3/2": [156, 156, 157, 157, 176, 215, 271, 282, 282, 309, 310, 310, 341, 341, 342, 342, 377, 377, 381, 387, 437, 437, 477, 477, 547, 547, 547, 556, 676, 702]}}, "density_of_states": {"bin_width_cm-1": 40, "percent_of_modes": [0, 1, 2, 5, 7, 6, 9, 11, 13, 8, 8, 8, 6, 2, 3, 3, 6, 0]}, "mean_frequency_cm-1": 367, "mean_frequency_by_element_cm-1": {"Sc": 285, "V": 284, "O": 422}, "debye_temperature_of_the_mean_frequency_K": 704, "widest_gap_cm-1": 0, "zero_point_energy_meV_per_atom": 68.2, "vibrational_free_energy_meV_per_atom": {"50 K": 68, "100 K": 67, "200 K": 61, "298 K": 48, "600 K": -29, "1000 K": -186}, "vibrational_entropy_J_per_K_mol_atoms": {"50 K": 0.4, "100 K": 2.6, "200 K": 9.6, "298 K": 16.4, "600 K": 31.4, "1000 K": 43.6}, "isochoric_heat_capacity_J_per_K_mol_atoms": {"50 K": 1.2, "100 K": 5.9, "200 K": 14.6, "298 K": 19.0, "600 K": 23.2, "1000 K": 24.3}, "isochoric_specific_heat_at_298_K_J_per_g_K": 0.662, "mean_on_site_force_constant_N_per_m": {"Sc": 256, "V": 282, "O": 186}, "rms_displacement_along_one_axis_at_298_K_Å": {"Sc": 0.064, "V": 0.06, "O": 0.073}, "rms_displacement_along_one_axis_at_0_K_Å": {"Sc": 0.04, "V": 0.037, "O": 0.054}, "rms_displacement_by_axis_at_298_K_Å": {"Sc": {"c": 0.065, "perpendicular to c": 0.064}, "V": {"c": 0.062, "perpendicular to c": 0.059}, "O": {"c": 0.076, "perpendicular to c": 0.072}}}, "ground_state": {"method": "r²SCAN+U", "program": "dft", "energy_above_hull_meV_per_atom": 46, "magnetic_order": "ferromagnetic", "kind_of_order_is_decided_in_this_method": false}, "notes_on_the_results": {"notes": ["The zone's boundary is listed only where a wave doubles the cell. The softest mode there has 37% of its kinetic energy on V, 35% on O and 27% on Sc. O moves furthest.", "The spectrum has no gap wider than 6 cm⁻¹.", "The forces are those of its calculated ferromagnetic order at 0 K.", "The remaining notes are on the crystal's structure and ground state.", "Another structure of this formula, one from the Materials Project in space group Pnma, lies 11 meV per atom below the crystal.", "The magnetic order is undecided, since the lowest states are too close to rank with confidence.", "The gap depends on the order: in r²SCAN+U and on the same k-points, another state, with opposed spins and no net moment, has a gap that is 0.26 eV wider."]}, "run_times": {"this_property": ["r²SCAN+U single point (10 atoms, 6×6×6 k-mesh, spin-polarised): 19 s on 4 vCPUs (AMD EPYC).", "r²SCAN+U single point, 47 runs (spin-polarised): from 18 s (10 atoms, 6×6×6 k-mesh) to 65 s (20 atoms, 108 k-points) on 16 vCPUs (AMD EPYC), summing to 32 min.", "PBEsol+U single point, 5 runs (10 atoms, spin-polarised): from 10 s (98 k-points) to 11 s (4×4×4 k-mesh, light settings) on 4 vCPUs (AMD EPYC), summing to 53 s.", "PBEsol+U search for the lowest filling of the orbitals, 2 runs (10 atoms, spin-polarised, light settings): 4 s (3×3×3 k-mesh) and 19 s (25 k-points) on 4 vCPUs (AMD EPYC).", "PBEsol+U relaxation (10 atoms, 98 k-points, spin-polarised, 6 steps): 21 s on 4 vCPUs (AMD EPYC).", "PBEsol+U single point with band energies, 2 runs (10 atoms, 7×7×7 k-mesh, spin-polarised): 10 s (bands at 18 k-points) and 24 s (bands at 93 k-points) on 4 vCPUs (AMD EPYC).", "PBEsol+U DFPT permittivity and Born charges with their ground state (10 atoms, 6×6×6 k-mesh, 6×6×6 k-mesh for the field's response in a reduced basis, 800-point k-mesh for the sum of the electric susceptibility, spin-polarised): 2.6 min on 16 vCPUs (AMD EPYC).", "phonopy, phonon spectrum and thermal properties from given force constants (10 atoms): 4 s on 4 vCPUs (Intel Xeon).", "phonopy, phonon density of states from given force constants (10 atoms): 3 s on 4 vCPUs (Intel Xeon).", "phonopy, phonon dispersion from given force constants (10 atoms): 1 s on 4 vCPUs (Intel Xeon).", "Together these used 9.5 vCPU-hours."]}}